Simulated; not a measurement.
{"formula": "Zr5Fe2Pt", "space_group": "I4/mcm", "property": "electric field gradients and quadrupole couplings", "method": {"name": "r²SCAN", "program": "dft", "known_error": "These runs use the DFT code's usual PAW data, as the ground state did."}, "notes": ["The gradients are for atoms at rest. Vzz is the tensor's principal value of largest size. A coupling is the size of eQVzz/h, for the isotope's tabulated quadrupole moment Q (Stone, IAEA, INDC(NDS)-0833, 2021). A site's number counts its element's sites in the structure's order.", "Spin–orbit coupling is left out, which can move the gradients at and beside Pt. In our tests it moved some heavy elements' by next to nothing, and Bi's in Bi₂Se₃ by over half.", "We haven't compared a gradient at Pt with measurement, so the known error doesn't cover it.", "The gradients are those of the magnetic state, whose order, uneven filling of the orbitals or slight distortion can give a site a gradient or an asymmetry that the structure's symmetry forbids. Where it makes a site's atoms differ, the largest is given. An NQR line leaves out the hyperfine field of that order, which would split it.", "The remaining notes are on the crystal's structure and ground state.", "r²SCAN puts the magnetic metals Cr, Fe and Co too low in energy beside many of their compounds, so one that has been made can seem unstable, most of all where that element is among its competing phases.", "r²SCAN can give a metal moments that are too large, or that the real one lacks, and can choose the wrong order."], "caution": "Some of these results are doubtful; see the notes after them.", "values": {"sites": {"Zr1": {"Vzz_1e21_V_per_m2": 4.76, "asymmetry": 0.0, "isotope": "91Zr", "quadrupole_coupling_size_MHz": 20.3, "highest_NQR_line_MHz": 6.08}, "Zr2": {"Vzz_1e21_V_per_m2": -3.34, "asymmetry": 0.58, "isotope": "91Zr", "quadrupole_coupling_size_MHz": 14.2, "highest_NQR_line_MHz": 4.03}, "Fe": {"Vzz_1e21_V_per_m2": -3.56, "asymmetry": 0.19}, "Pt": {"Vzz_1e21_V_per_m2": 3.82, "asymmetry": 0.0, "Vzz_axis": "along c (towards a neighbouring Zr)"}}}, "structure": {"cell": {"a": 7.002, "c": 12.432}, "sites": [["Zr", "4c", 0, 0, 0], ["Zr", "16l", 0.1635, 0.6635, 0.1462], ["Fe", "8h", 0.3801, 0.8801, 0], ["Pt", "4a", 0, 0, 0.25]], "relaxed_in": "r²SCAN", "starting_structure": "a calculated one from the Alexandria database"}, "ground_state": {"method": "r²SCAN", "program": "dft", "energy_above_hull_meV_per_atom": 106, "magnetic_order": "antiferromagnetic"}, "notes_on_the_results": {"notes": ["By Löwdin's projections in the DFT code, Pt's d orbitals hold 8.88 electrons, and dxy + dx²−y² − (dxz + dyz)/2 − dz² is 0.00, with z along the axis of Vzz. These counts move charge from anions to cations, so they compare only between sites with like neighbours, and to about 0.03 electron. A positive imbalance makes Vzz more positive, but uneven p orbitals, which aren't counted, often outweigh it.", "The gradient at Pt is what is left of large parts that cancel.", "At Zr1, Zr2 and Fe, a coarser mesh of k-points may change the gradient by up to a quarter, or by 0.04 × 10²¹ V/m² where it is small."]}, "run_times": {"this_property": ["r²SCAN single point with electric field gradients (32 atoms, 192 k-points, spin-polarised): 2.3 min on 16 vCPUs (Intel Xeon).", "r²SCAN single point with electric field gradients on a coarser k-mesh as a check (32 atoms, 100 k-points, spin-polarised): 66 s on 16 vCPUs (Intel Xeon).", "r²SCAN single point (32 atoms, 144 k-points, spin-polarised): 96 s on 16 vCPUs (AMD EPYC).", "Together these used 80 vCPU-minutes."]}}